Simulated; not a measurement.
{"formula": "Cs2CdGe3S8", "space_group": "P2_12_12_1", "property": "relaxed structure and ground state", "method": {"name": "r²SCAN+D3", "program": "dft", "in_general": "The crystal is relaxed with density functional theory in a plane-wave PAW code, using r²SCAN+D3, with spin. That is r²SCAN, a meta-GGA functional, with the D3(BJ) correction for dispersion forces. DFT starts from a learned potential's guess (PET-MAD or PET-OMat) where that lies near the starting structure, and from the starting structure too where the guess goes far. A few collinear magnetic orders are tried wherever a moment survives, and the relaxation keeps the starting symmetry unless such an order lowers it. All this is at 0 K, for perfectly ordered crystals, without zero-point energy, spin–orbit coupling or a Hubbard U. D3 adds an attraction between pairs of atoms, whose strength goes by their elements and their numbers of neighbours. It is used with Becke–Johnson damping and without its three-body term. D4 has one, but its pair terms differ too, since they depend on charges and have other fitted numbers. In the binding between layers, chains or molecules, that difference outweighed the triples in about half of 38 crystals that we compared. For some elements the pairs' strength can change abruptly with the number of neighbours, which put steps of up to 75 meV per atom in the energies of their measured crystals as we scaled the cells. Such steps turned up with Cr, Mn, Fe, Co, Ni, Ge, Mo, Tc, Ru, Pd, In, Sn, W, Re, Tl and Pb, though seldom with some of them."}, "notes": ["The dispersion term of r²SCAN+D3 can change abruptly with an atom's number of neighbours. As we scaled measured crystals' cells, this put steps of up to 5 meV per atom in the energies of some with Ge. We didn't check this crystal or its elements' references for such a step. One could make its cell and energy wrong."], "values": {"volume_Å3_per_atom": 28.24, "density_g_per_cm3": 3.58, "formation_energy_eV_per_atom": -0.837, "band_gap_eV": 2.74, "least_direct_gap_eV": 2.74, "magnetic_order": "none"}, "structure": {"cell": {"a": 7.437, "b": 12.415, "c": 17.128}, "sites": [["Cs", "4a", 0.2307, 0.1921, 0.3489], ["Cs", "4a", 0.2466, 0.1287, 0.9464], ["Cd", "4a", 0.0261, 0.9994, 0.6526], ["Ge", "4a", 0.0263, 0.5293, 0.3456], ["Ge", "4a", 0.2333, 0.5501, 0.6766], ["Ge", "4a", 0.2398, 0.5567, 0.0173], ["S", "4a", 0.002, 0.1208, 0.7707], ["S", "4a", 0.0067, 0.4195, 0.2387], ["S", "4a", 0.0081, 0.1181, 0.5315], ["S", "4a", 0.0104, 0.4112, 0.448], ["S", "4a", 0.2132, 0.1299, 0.1507], ["S", "4a", 0.2143, 0.3759, 0.6376], ["S", "4a", 0.2317, 0.3821, 0.0547], ["S", "4a", 0.237, 0.3702, 0.8431]], "relaxed_in": "r²SCAN+D3", "starting_structure": "a measured one from the Crystallography Open Database", "before_relaxation": {"space_group": "P2_12_12_1", "cell": {"a": 7.419, "b": 12.51, "c": 17.084}, "sites": [["Cs", "4a", 0.231, 0.1928, 0.3487], ["Cs", "4a", 0.2479, 0.1322, 0.9452], ["Cd", "4a", 0.0298, 0.9992, 0.6518], ["Ge", "4a", 0.029, 0.5297, 0.3461], ["Ge", "4a", 0.2315, 0.5481, 0.6774], ["Ge", "4a", 0.239, 0.5552, 0.0172], ["S", "4a", 0.0041, 0.1182, 0.7701], ["S", "4a", 0.009, 0.4218, 0.2393], ["S", "4a", 0.0097, 0.1158, 0.5307], ["S", "4a", 0.0124, 0.4124, 0.448], ["S", "4a", 0.2104, 0.1294, 0.15], ["S", "4a", 0.2138, 0.3768, 0.6371], ["S", "4a", 0.2323, 0.3833, 0.056], ["S", "4a", 0.2336, 0.3716, 0.8437]]}}, "measured": ["Measured at an unlisted temperature: a = 7.419 Å, b = 12.510 Å and c = 17.084 Å (Morris et al., Chemistry of Materials, 2013; COD 4001809). The relaxed volume is 0.3% smaller. In the measured cell, the relaxed fractional coordinates put every atom within 0.05 Å of its measured place."], "notes_on_the_results": {"notes": ["Relaxed Cs₂CdGe₃S₈: space group P2_12_12_1, 56 atoms in the primitive cell, 28.24 Å³ per atom, 3.58 g/cm³", "Neighbours: Cs1 has 10 S at 3.48 to 4.25 Å and 5 Ge at 4.25 to 4.51 Å [1 more S at 4.56 Å]. Cs2 has 9 S at 3.48 to 3.85 Å. Cd has 4 S (1 at 2.52, 2 at 2.53 and 1 at 2.55 Å) [CdS₄ tetrahedron, angles 101 to 116°]. Ge1, Ge2 and Ge3 have 4 S at 2.16 to 2.29 Å [GeS₄ tetrahedron, angles 95 to 117°]. S1 and S5 have 1 Ge at 2.16 to 2.18 Å, 1 Cd at 2.52 to 2.53 Å (Ge–S–Cd 99 to 105°) and 2 Cs at 3.48 to 3.70 Å. S2 and S7 have 2 Ge at 2.24 to 2.29 Å (84 to 103° apart) and 3 Cs at 3.61 to 4.10 Å. S3 has 1 Ge at 2.16 Å, 1 Cd at 2.55 Å (Ge–S–Cd 99°) and 3 Cs (1 at 3.66, 1 at 3.74 and 1 at 3.85 Å). S4 has 2 Ge at 2.24 and 2.29 Å (104° apart) and 3 Cs (1 at 3.60, 1 at 3.77 and 1 at 4.25 Å). S6 has 2 Ge at 2.25 and 2.27 Å (85° apart) and 2 Cs at 3.70 and 3.94 Å. S8 has 1 Ge at 2.16 Å, 1 Cd at 2.53 Å (Ge–S–Cd 105°) and 1 Cs at 3.48 Å. The shortest Ge–Ge distance is 3.04 Å and Cd–Ge 3.56 Å.", "Formation energy: −0.837 eV per atom, from bcc Cs (space group Im-3m), hcp Cd (space group P6_3/mmc), Ge (space group Fd-3m) and orthorhombic S₈ (space group Fddd).", "Magnetism: no moments survive from a start with parallel spins.", "Band gap (r²SCAN+D3): 2.74 eV, direct, at a point near k = (0, 0.22, 0). Here k is in the reciprocal axes of the conventional cell."]}, "run_times": {"this_calculation": ["The learned potential PET-MAD, first guess at the structure, which DFT may not use (56 atoms): 31 s on 4 vCPUs (Intel Xeon).", "r²SCAN+D3 single point, 2 runs (56 atoms): 27 s (8 k-points, spin-polarised) and 43 s (45 k-points) on 16 vCPUs (AMD EPYC).", "r²SCAN+D3 relaxation (56 atoms, 8 k-points, 7 steps): 44 s on 16 vCPUs (AMD EPYC).", "r²SCAN+D3 single point with band energies, 2 runs (56 atoms, 8 k-points): 68 s (bands at 28 k-points) and 3.2 min (bands at 15 k-points) on 16 vCPUs (AMD EPYC).", "s-dftd3, D3 dispersion energies at several volumes (56 atoms): 2 s on 4 vCPUs (Intel Xeon).", "Together these used 1.7 vCPU-hours."]}}